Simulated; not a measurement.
{"property": "how strain changes a hop's barrier", "host": "fcc Au", "formula": "Au", "defect": "Ge on a site of Au paired with a vacancy of Au", "symbol": "Ge_Au–v_Au", "method": "Plane-wave PAW DFT, in a supercell of 108 sites with 4×4×4 k-points, Methfessel–Paxton smearing of 0.2 eV and the defect's own symmetry, at 0 K and without vibrations, dispersion or spin–orbit coupling. The starts are the lowest form and the highest saddle of the lowest path for long-range travel that a search with elastic bands had found in r²SCAN, without strain and with an older build. That path keeps the vacancy within 4.2 Å of the guest. PBEsol relaxed the atoms to 0.005 eV/Å without strain, and to 0.01 at each strain of the series. The saddle, to twice those forces, came from a minimum-mode search on 2×2×2 k-points that tested its curvature and order once but not its ends, and was mostly followed by relaxations across that mode and our own Newton steps along it. r²SCAN and RPBE each moved the atoms again, without strain. Each method has its own lattice and elastic constants, and its cutoff's middle is 390 eV in PBEsol, 450 eV in r²SCAN and 390 eV in RPBE. Each relaxed cell was searched for lower electronic states of that symmetry. A strained one starts from the unstrained structure and magnetic order, so another form may come lower under strain. Dipoles come from the stress less the perfect supercell's, averaged over the defect's own symmetry.", "known_error": "This kind missed its check against measurements. The main methods missed five measured migration volumes, all small and four of them in metals, by 93% of their mean size on average, and one in its sign. PBEsol came within 15% on average of ten activation volumes of diffusion in Cu, Ag, Au and Al, but those are mostly the vacancy's formation. Five interstitials' anisotropies at rest in bcc metals came within 4% on average, though four were measured only as one range. No compound or saddle's anisotropy was checked. The k-mesh suits the barrier and the migration volume, in which its error mostly cancels, but is coarse for each state's own relaxation volume and dipole. ", "definitions": "Strain and stress are positive in tension. The conventional cell's a lies along x and its b in the plane of x and y, and tensors are listed as xx, yy, zz, yz, xz and xy. The elastic dipole is minus the formation energy's slope in the strain, with the atoms' chemical potentials fixed. The relaxation volume is that energy's slope in the pressure, where 1 Å³ is 6.24 meV/GPa. It's the crystal's change of volume at a fixed number of sites. An atom's listed neighbours are only its nearest, and may leave out bonds that are over about a tenth longer. So these volumes and the series leave out the new site that a vacancy's atom may take elsewhere, which its formation volume and enthalpy would include. The barrier is the saddle's energy over the lowest form's, which needn't lie beside it, and leaves out the defect's formation. The migration dipole is the saddle's less the mean over the lowest form's orientations, and a positive migration volume means that pressure raises the barrier. Under biaxial strain the crystal is a film on the named plane with a free face, and under uniaxial stress a bar along the named direction with free sides, both by linear elasticity. Slopes are for the printed orientation under each equivalent plane or direction. The series takes at each sign the one that lowers the energy most, as if the defect could turn, and does so for the form and the saddle separately, so it gives the easiest copy of this hop, which needn't be enough for long-range travel. The barrier's slopes hold only while a strain splits the lowest form's orientations by less than kT.", "notes": ["Another saddle on the path lay within 0.15 eV of this one, and could become the highest under strain.", "Another form lay within 0.15 eV of the lowest, and could fall below it under strain."], "host_crystal": {"space_group": "Fm-3m", "a_b_c_Å": {"PBEsol": [4.083, 4.083, 4.083], "r²SCAN": [4.124, 4.124, 4.124], "RPBE": [4.198, 4.198, 4.198]}, "volume_per_atom_Å3": {"PBEsol": 17.01, "r²SCAN": 17.54, "RPBE": 18.5}, "bulk_modulus_GPa": {"PBEsol": 175, "r²SCAN": 154, "RPBE": 121}, "elastic_constants_in_PBEsol_GPa": {"C11": 193, "C12": 166, "C44": 34}}, "lowest_form": {"structure_in_PBEsol": {"point_group_within_0.04_Å": "mm2", "in_words": "One Ge has 4 Au at 2.75 Å and 7 Au at 2.90 to 3.00 Å, and lies 0.20 Å from a site of Au, which in the perfect crystal has 12 neighbours at a mean 2.89 Å. A site of Au, which in the perfect crystal has 12 neighbours at a mean 2.89 Å, is empty, with 1 Ge at 2.69 Å and 11 Au at 2.82 to 2.84 Å from its middle.", "nearest_atoms_Å": ["Ge -0.95 -0.95 0.00", "Au 0.95 -1.05 1.98", "Au -1.05 0.95 1.98", "Au 0.95 -1.05 -1.98", "Au -1.05 0.95 -1.98", "Au 0.95 2.95 2.00", "Au 2.95 2.95 0.00", "Au 2.95 0.95 2.00", "Au 0.95 2.95 -2.00", "Au 2.95 0.95 -2.00", "Au -1.06 2.96 0.00", "Au 2.96 -1.06 0.00", "Au -3.13 0.95 0.00", "Au 0.95 -3.13 0.00", "Au -3.12 -1.08 2.04", "Au -1.08 -3.12 2.04", "Au -3.12 -1.08 -2.04", "Au -1.08 -3.12 -2.04", "Au -3.07 -3.07 0.00"]}, "Bader_charges_and_volumes_in_PBEsol": "Ge +0.60 e and 14.9 Å³", "elastic_dipole_eV": {"PBEsol": [-7.5, -7.5, -8.0, 0.0, 0.0, -0.4], "r²SCAN": [-6.9, -6.9, -7.2, 0.0, 0.0, -0.4], "RPBE": [-4.8, -4.8, -5.1, 0.0, 0.0, -0.4]}, "relaxation_volume_Å3": {"PBEsol": -7.0, "r²SCAN": -7.3, "RPBE": -6.5}}, "saddle": {"structure_in_PBEsol": {"point_group_within_0.04_Å": "m", "in_words": "One Ge has 1 Au at 2.50 Å and 7 Au at 2.72 to 2.85 Å, and lies 0.25 Å from a site of Au, which in the perfect crystal has 12 neighbours at a mean 2.89 Å. One Au lies between the sites, with 1 Ge at 2.50 Å and 3 Au at 2.67 to 2.73 Å. A site of Au, which in the perfect crystal has 12 neighbours at a mean 2.89 Å, is empty, with 10 Au at 2.77 to 3.04 Å and 1 Ge at 3.09 Å from its middle. A second has the same distances.", "nearest_atoms_Å": ["Ge -0.77 -1.67 -0.77", "Au 0.17 0.45 0.17", "Au 1.40 -1.56 1.40", "Au -0.76 2.80 -0.76", "Au -2.79 -3.48 -0.71", "Au -0.71 -3.48 -2.79", "Au 1.29 2.67 1.29", "Au 1.25 0.60 3.26", "Au 1.33 -3.48 -0.72", "Au 3.26 0.60 1.25", "Au -0.72 -3.48 1.33", "Au -2.73 -1.39 -2.73", "Au -2.69 0.64 -0.67", "Au -2.71 0.61 3.29", "Au -0.67 0.64 -2.69", "Au 3.29 0.61 -2.71", "Au -2.71 -1.40 1.30", "Au 1.30 -1.40 -2.71", "Au -0.72 2.63 3.31", "Au 3.31 2.63 -0.72"]}, "Bader_charges_and_volumes_in_PBEsol": "Ge +0.63 e and 13.4 Å³; Au -0.09 e and 20.9 Å³"}, "hop": {"largest_moves_between_its_ends": "Au by (1.9, 0.0, -1.9) Å", "barrier_eV": {"PBEsol": 0.52, "r²SCAN": 0.35, "RPBE": 0.36}, "migration_dipole_eV": {"PBEsol": [0.9, 4.9, 0.9, -1.2, 0.4, -1.2], "r²SCAN": [1.1, 4.1, 1.1, -1.1, 0.4, -1.1], "RPBE": [1.1, 3.7, 1.1, -0.9, 0.2, -0.9]}, "migration_volume_Å3": {"PBEsol": 2.0, "r²SCAN": 2.2, "RPBE": 2.6}, "slopes_of_the_barrier": {"meV_per_%_of_biaxial_strain": {"(1 1 1)": {"PBEsol": -44, "r²SCAN": -41, "RPBE": -37}, "(1 -1 -1), (1 1 -1)": {"PBEsol": -21, "r²SCAN": -17, "RPBE": -14}, "(1 -1 1)": {"PBEsol": 30, "r²SCAN": 30, "RPBE": 20}}, "meV_per_%_of_strain_under_uniaxial_stress": {"[1 0 0], [0 0 1]": {"PBEsol": 18, "r²SCAN": 13, "RPBE": 11}, "[0 1 0]": {"PBEsol": -41, "r²SCAN": -30, "RPBE": -27}}}, "classical_rates_with_an_assumed_prefactor_of_1e13_per_s": {"at_400_°C": {"log10_of_hops_per_s": {"PBEsol": 9.1, "r²SCAN": 10.4, "RPBE": 10.3}, "factor_at_1_GPa_of_pressure": {"PBEsol": 0.8, "r²SCAN": 0.79, "RPBE": 0.76}, "range_of_the_methods_in_decades": 1.2}}}, "agreement_of_the_methods": "Each of the defect's volumes and slopes has 3 methods. Of the 8 that aren't close to zero, they agree on every sign, and their range is a median 27% of the largest size.", "series_in_PBEsol": {"hydrostatic_pressure": {"volume_change_%": [-1.5, 0.0, 1.5], "pressure_GPa": [2.75, 0.0, -2.5], "lowest_form": {"mean_distance_from_Ge_to_its_11_nearest_Au_Å": [2.862, 2.881, 2.9], "mean_distance_from_an_empty_site_of_Au_to_its_neighbours_Å": [2.798, 2.816, 2.834]}, "saddle": {"mean_distance_from_Ge_to_its_6_nearest_Au_Å": [2.702, 2.713, 2.726], "mean_distance_from_an_empty_site_of_Au_to_its_neighbours_less_any_that_has_left_its_site_Å": [2.869, 2.886, 2.905]}, "barrier_eV": [0.552, 0.519, 0.486]}, "biaxial_strain_on_(1 1 1)_unless_another_is_named": {"strain_%": [-2.0, -1.0, 0.0, 1.0, 2.0], "stress_GPa": [-4.1, -1.83, 0.0, 1.45, 2.59], "volume_change_per_unit_strain": 0.62, "lowest_form": {"plane": ["(1 -1 -1)", "(1 -1 -1)", null, "(1 1 1)", "(1 1 1)"], "mean_distance_from_Ge_to_its_11_nearest_Au_Å": [2.861, 2.871, 2.881, 2.888, 2.897], "mean_distance_from_an_empty_site_of_Au_to_its_neighbours_Å": [2.799, 2.808, 2.816, 2.822, 2.828]}, "saddle": {"plane": ["(1 -1 1)", "(1 -1 1)", null, "(1 1 1)", "(1 1 1)"], "mean_distance_from_Ge_to_its_6_nearest_Au_Å": [2.698, 2.706, 2.713, 2.703, 2.692], "mean_distance_from_an_empty_site_of_Au_to_its_neighbours_less_any_that_has_left_its_site_Å": [2.872, 2.88, 2.886, 2.892, 2.897]}, "barrier_eV": [0.479, 0.497, 0.519, 0.484, 0.455]}, "uniaxial_stress_along_[1 0 0]_unless_another_is_named": {"strain_%": [-1.0, 0.0, 1.0], "stress_GPa": [-0.35, 0.0, 0.42], "volume_change_per_unit_strain": 0.07, "lowest_form": {"direction": ["[0 0 1]", null, "[1 0 0]"], "mean_distance_from_Ge_to_its_11_nearest_Au_Å": [2.878, 2.881, 2.881], "mean_distance_from_an_empty_site_of_Au_to_its_neighbours_Å": [2.814, 2.816, 2.816]}, "saddle": {"direction": ["[1 0 0]", null, "[0 1 0]"], "mean_distance_from_Ge_to_its_6_nearest_Au_Å": [2.718, 2.713, 2.723], "mean_distance_from_an_empty_site_of_Au_to_its_neighbours_less_any_that_has_left_its_site_Å": [2.885, 2.886, 2.886]}, "barrier_eV": [0.505, 0.519, 0.481]}}, "run_times": ["PBEsol relaxation and search for lower states of the perfect supercell, in the DFT code (108 atoms): 73 s on 32 vCPUs (AMD EPYC).", "PBEsol relaxation and search for lower states, in the DFT code (107 atoms): 271 s on 32 vCPUs (AMD EPYC).", "PBEsol relaxations and searches for lower states under strain of the perfect supercell, in the DFT code, 7 runs (108 atoms): 198 to 465 s each on 32 vCPUs (AMD EPYC).", "PBEsol relaxations and searches for lower states under strain, in the DFT code, 3 runs (107 atoms): 594 to 5,168 s each on 32 vCPUs (AMD EPYC, Intel Xeon).", "PBEsol saddle search, in the DFT code (107 atoms): 659 s on 32 vCPUs (Intel Xeon).", "PBEsol saddle search and search for lower states, in the DFT code (107 atoms): 508 s on 32 vCPUs (Intel Xeon).", "PBEsol saddle searches and searches for lower states under strain, in the DFT code, 3 runs (107 atoms): 1,206 to 2,392 s each on 32 vCPUs (AMD EPYC, Intel Xeon).", "PBEsol saddle searches and searches for lower states under strain, in the DFT code, in which at least one calculation stopped for want of memory (107 atoms): 1,121 s on 32 vCPUs (Intel Xeon).", "r²SCAN relaxation and search for lower states of the perfect supercell, in the DFT code (108 atoms): 88 s on 32 vCPUs (AMD EPYC).", "r²SCAN relaxation and search for lower states, in the DFT code (107 atoms): 406 s on 32 vCPUs (AMD EPYC).", "r²SCAN saddle search and search for lower states, in the DFT code (107 atoms): 947 s on 32 vCPUs (Intel Xeon).", "RPBE relaxation and search for lower states of the perfect supercell, in the DFT code (108 atoms): 39 s on 32 vCPUs (AMD EPYC).", "RPBE relaxation and search for lower states, in the DFT code (107 atoms): 325 s on 32 vCPUs (Intel Xeon).", "RPBE saddle search and search for lower states, in the DFT code (107 atoms): 806 s on 32 vCPUs (Intel Xeon)."]}